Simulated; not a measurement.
{"formula": "TaPt3", "space_group": "P2_1/m", "property": "relaxed structure and ground state", "method": {"name": "AM05", "program": "VASP 6.6.1", "in_general": "The crystal is relaxed with density functional theory in VASP, a plane-wave PAW code, using AM05, a GGA functional, with spin. DFT starts from a learned potential's guess (PET-MAD or PET-OMat) where that lies near the starting structure, and from the starting structure too where the guess goes far. A few collinear magnetic orders are tried wherever a moment survives, and the relaxation keeps the starting symmetry unless such an order lowers it. All this is at 0 K, for perfectly ordered crystals, without zero-point energy, spin–orbit coupling, a Hubbard U or long-range dispersion forces. VASP gives the energies, forces and stresses, and our own optimiser moves the atoms and the cell, with the stress corrected for the finite cutoff."}, "structure": {"cell": {"a": 4.86, "b": 5.525, "c": 9.256, "beta": 100.63}, "sites": [["Ta", "2e", 0.1209, 0.25, 0.3773], ["Ta", "2e", 0.288, 0.25, 0.8729], ["Pt", "2e", 0.7072, 0.25, 0.128], ["Pt", "2e", 0.8906, 0.25, 0.624], ["Pt", "4f", 0.2081, 0.0013, 0.123], ["Pt", "4f", 0.3801, -0.0012, 0.6258]], "relaxed_in": "AM05", "starting_structure": "a measured one from the Crystallography Open Database", "before_relaxation": {"space_group": "P2_1/m", "cell": {"a": 4.869, "b": 5.537, "c": 9.267, "beta": 100.59}, "sites": [["Ta", "2e", 0.125, 0.25, 0.375], ["Ta", "2e", 0.2917, 0.25, 0.875], ["Pt", "2e", 0.7083, 0.25, 0.125], ["Pt", "2e", 0.875, 0.25, 0.625], ["Pt", "4f", 0.2083, 0, 0.125], ["Pt", "4f", 0.375, 0, 0.625]]}}, "values": {"volume_Å3_per_atom": 15.26, "density_g_per_cm3": 20.84, "formation_energy_eV_per_atom": -0.739, "band_gap_eV": 0.0, "magnetic_order": "none"}, "measured": ["Measured at an unlisted temperature: a = 4.869 Å, b = 5.537 Å, c = 9.267 Å and β = 100.59° (Transactions of the Metallurgical Society of AIME 233, 855, 1965; COD 1523695). The relaxed volume is 0.5% smaller. In the measured cell, the relaxed fractional coordinates put every atom within 0.08 Å of its measured place."], "notes_on_the_results": {"notes": ["Relaxed TaPt₃: space group P2_1/m, 16 atoms in the primitive cell, 15.26 Å³ per atom, 20.84 g/cm³", "Neighbours: Ta1 has 12 Pt at 2.72 to 2.82 Å [anticuboctahedron]. Ta2 has 12 Pt at 2.72 to 2.82 Å [cuboctahedron]. Pt1 has 8 Pt (2 at 2.76, 2 at 2.78 and 4 at 2.80 Å) and 4 Ta (2 at 2.76, 1 at 2.77 and 1 at 2.82 Å) [cuboctahedron]. Pt2 has 4 Ta (2 at 2.72 and 2 at 2.76 Å) and 8 Pt at 2.75 to 2.85 Å [anticuboctahedron]. Pt3 has 8 Pt at 2.75 to 2.84 Å and 4 Ta at 2.78 to 2.82 Å [cuboctahedron]. Pt4 has 8 Pt at 2.75 to 2.85 Å and 4 Ta (2 at 2.78 and 2 at 2.79 Å) [anticuboctahedron]. The shortest Ta–Ta distance is 3.89 Å.", "Formation energy: −0.739 eV per atom, from bcc Ta (space group Im-3m) and fcc Pt (space group Fm-3m).", "Magnetism: no moments. No lower state came from starting with parallel spins.", "Band gap (AM05): none, so it is a metal. The density of states at the Fermi level, averaged over about 0.1 eV, is 0.35 per eV per atom."]}, "run_times": {"this_calculation": ["The learned potential PET-MAD, first guess at the structure, which DFT may not use (16 atoms): 11 s on 4 vCPUs (AMD EPYC).", "VASP, AM05 single point, 4 runs (16 atoms): from 57 s (108 k-points, light settings) to 2.4 min (192 k-points) on 32 vCPUs, summing to 6.7 min.", "The learned potential PET-OMat, finite-difference Hessian to precondition DFT's relaxation (16 atoms): 9 s on 4 vCPUs (Intel Xeon).", "VASP, AM05 relaxation (16 atoms, 90 k-points, 4 steps): 5.8 min on 32 vCPUs (Intel Xeon).", "VASP, AM05 single point with band energies (16 atoms, 192 k-points, bands at 168 k-points): 6.8 min on 32 vCPUs (AMD EPYC).", "Together these used 10 vCPU-hours."]}}